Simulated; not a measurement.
{"step": "(CH3)2NNH2* → CH3N(CH2)NH2* + H*", "face": "Co(0001)", "about": "Part of a network of reactions for the thermal atomic layer deposition of Co on itself. The slab was cut from the crystal at rev-vdW-DF2's lattice (a = 2.478, c = 4.003 Å), and is 6.0 Å thick, with its lowest 50% of atoms held. It's a magnet in rev-vdW-DF2, with up to 1.7 μB on an atom, and the learned potentials that proposed its structures take no spin. In rev-vdW-DF2's tests of this slab with Cl, CO and an adatom, a finer k-mesh than the energies' moved an energy of adsorption by up to 0.02 eV (1.2%), a wider cell (where the site was the same) by 0.01 eV (0.7%), and more held layers by 0.02 eV (0.9%), where the percentages are of those energies' mean size. r²SCAN+rVV10 makes the clean slab a stronger magnet than rev-vdW-DF2 does (1.80 μB an atom against 1.67), and can stand apart on it: counted from CH₄ and H₂, it puts a C atom 0.67 eV higher, against at most 0.13 on the pure metals without spin.", "method": "Plane-wave PAW DFT in our DFT code. rev-vdW-DF2 made the structures and vibrations, from starts that learned potentials proposed, and r²SCAN+rVV10, optB88-vdW and RPBE are single points on those structures. optB88-vdW is close kin to rev-vdW-DF2, so their agreement shows little, and RPBE has no dispersion, so it binds large fragments too weakly. A star marks what is adsorbed. Each fragment is alone in its cell on a clean face, where a film that grows is crowded and rough. Energies are electronic, with no zero-point energy unless they say so. The slab is Co64, with its lowest 32 atoms held, in a cell of 0.85 nm² by 22.5 Å, with a dipole correction. Its k-mesh is 2×2 shifted for structures and 3×3 shifted for energies, which are extrapolated from a Gaussian smearing of 0.2 eV. Each energy had a search for lower electronic states. rev-vdW-DF2's also tested for a magnet, and the other methods have spin only where it found one. Wavenumbers are with the slab held still, so by the reduced mass the stretch of a bond to one of its atoms is too low, by up to about half where that atom is much the lighter. Reactants and products are each at their lowest found, and apart, from runs that aren't among those timed here. Free molecules and solids were relaxed in rev-vdW-DF2 too, in cells and meshes of their own, and each method has one cutoff for them and the slab. Atoms count as bonded within 1.22 times the sum of their covalent radii plus 0.1 Å, and hollows of different stacking aren't told apart.", "search": "The learned potential PET-MAD began 18 scans and 40 guesses with the bonds half made, and refined the lowest, which it also tried at 24 other places. Another learned potential climbed from 32 copies of the lowest tops. DFT tried 3 of the lowest paths, and a lower one may exist. Moves between sites and conformers are taken to be faster than the step. One calculator jumped between all these structures, which is the likely cause of any warning on its trajectory's energy.", "known_errors": ["Against 15 barriers of small molecules on Ru, Rh, Ir and NiAl, derived from measurements (three are those of functionals that match molecular beams, one of them RPBE), the mean absolute error was 0.41 eV (46% of the mean size) in rev-vdW-DF2, 0.50 (55%) in r²SCAN+rVV10, 0.35 (39%) in optB88-vdW and 0.16 (18%) in RPBE. On average rev-vdW-DF2 put the 7 from the gas 0.56 eV (77%) too low, the 5 splittings on the surface 0.29 eV (31%) too low and the 3 recombinations 0.28 eV (22%) too high. In rev-vdW-DF2, 29 differences between them of over 0.2 eV (0.87 on average) were 58% off, and 86% had the right sign. So rev-vdW-DF2 missed our pass mark (0.2 eV and 25%, with differences under 50% off and 85% right in sign). RPBE met it. Trends between faces are barely tested. No measured case had a halogen, a precursor or a large ligand, or was on Mo or a silicide.", "A random 162 steps were searched again on PET-MAD alone, about three times as hard and from another seed. In rev-vdW-DF2 its top was over 0.1 eV lower (about 14% of a typical barrier) in 24, and that much higher in 11. Only 10 of the lower ones were converged saddles that lead to the products, and those were at most 0.5 eV lower.", "As a test of the program alone, VASP made r²SCAN+rVV10 single points on the same structures for 1099 steps of smaller fragments without spin. Its barriers differed from our DFT code's by a mean 0.004 eV (0.6% of their mean size), and by at most 0.03."], "outcome": "The top is a saddle that was converged on DFT's forces, with a negative curvature along its mode. DFT relaxations from its two sides gave the structures before and after it. Those could stop at 0.05 eV/Å, so either may be a shelf and no true minimum.", "top_above_the_reactants_eV": {"rev-vdW-DF2": 0.79, "r²SCAN+rVV10": 0.89, "optB88-vdW": 0.89, "RPBE": 1.0, "range": "0.21 eV, 24% of their mean size (0.10 eV without RPBE)"}, "top_above_the_free_molecule_eV": {"rev-vdW-DF2": -0.53, "r²SCAN+rVV10": -0.62, "optB88-vdW": -0.45, "RPBE": 0.91, "range": "1.53 eV, 244% of their mean size (0.17 eV without RPBE)", "signs": "differ, but only by RPBE's"}, "reaction_energy_eV": {"rev-vdW-DF2": -0.16, "r²SCAN+rVV10": -0.15, "optB88-vdW": -0.04, "RPBE": 0.13, "range": "0.29 eV, 242% of their mean size (0.12 eV without RPBE)", "signs": "differ, but only by RPBE's"}, "rates": {"about": "By transition-state theory, at kT/h over the highest in free energy of the top and the two sides, with no tunnelling, diffusion or count of equivalent paths. Where two fragments meet, a constant is per site, and is to be multiplied by both coverages. The adsorbate's atoms vibrate harmonically on a rigid slab, with imaginary modes and those under 50 cm⁻¹ raised to that, which understates the entropy of what is loosely bound.", "°C": [200, 300, 400], "forward": {"rev-vdW-DF2_zero_point_change_to_the_top_eV": -0.17, "rev-vdW-DF2_prefactor_over_the_top_at_300_°C_per_s": "2.7e+12", "log10_rate_constant_per_s": {"rev-vdW-DF2": [5.8, 7.0, 7.9], "r²SCAN+rVV10": [4.7, 6.1, 7.1], "optB88-vdW": [4.7, 6.1, 7.1], "RPBE": [3.6, 5.1, 6.3], "range": [2.2, 1.9, 1.6], "range_without_RPBE": [1.1, 0.9, 0.8]}}, "backward": {"rev-vdW-DF2_zero_point_change_to_the_top_eV": -0.01, "rev-vdW-DF2_prefactor_over_the_top_at_300_°C_per_s": "1.6e+13", "log10_rate_constant_per_s": {"rev-vdW-DF2": [3.1, 4.9, 6.2], "r²SCAN+rVV10": [2.1, 4.1, 5.5], "optB88-vdW": [3.3, 5.1, 6.3], "RPBE": [4.0, 5.6, 6.8], "range": [1.9, 1.5, 1.3], "range_without_RPBE": [1.2, 1.0, 0.8]}}, "from_the_gas": {"about": "Of an ideal gas that is trapped at every collision, and then either leaves or takes this step, on 15 sites a nm².", "collisions_per_site_and_s_at_10_Pa": [10000.0, 9500.0, 8700.0], "log10_chance_per_collision": {"rev-vdW-DF2": [0.0, -0.2, -0.6], "r²SCAN+rVV10": [0.0, 0.0, -0.2], "optB88-vdW": [-0.1, -0.6, -1.0], "RPBE": [-14.0, -12.4, -11.2], "range": [14.0, 12.4, 11.0], "range_without_RPBE": [0.1, 0.6, 0.8]}}}, "in_rev-vdW-DF2": {"apart": {"(CH3)2NNH2*": "N to 1 Co (×2)", "CH3N(CH2)NH2*": "C to 2 Co; N to 1 Co (×2)", "H*": "H to 3 Co"}, "along_the_path": {"before": {"eV_against_the_top_on_the_structures_mesh": -0.78, "parting_C6–H7_Å": 1.1, "bonded": "N to 1 Co (×2)"}, "top": {"eV_against_the_top_on_the_structures_mesh": 0.0, "parting_C6–H7_Å": 1.5, "bonded": "N to 1 Co (×2); C to 1 Co; H to 1 Co"}, "after": {"eV_against_the_top_on_the_structures_mesh": -0.86, "parting_C6–H7_Å": 2.76, "bonded": "N to 1 Co (×2); C to 2 Co; H to 3 Co"}}, "at_the_top": {"bonds_to_the_slab_Å": {"N5–Co(s)": [2.15], "C6–Co(s)": [2.11], "H7–Co(s)": [1.54], "N10–Co(s)": [2.08]}, "own_bonds_Å": {"C1–N5": 1.48, "N5–C6": 1.47, "N5–N10": 1.46}, "bader_charge_e": -0.12, "bader_charges_e": {"C1": 0.29, "N5": -0.66, "C6": 0.13, "N10": -0.69}, "work_function_eV": {"clean": 5.21, "with_it": 3.48}, "d_band_centre_of_the_bonded_atoms_when_clean_eV": -1.39, "moment_of_the_cell_μB": {"clean": 106.89, "with_it": 105.81}, "largest_move_of_a_slab_atom_Å": 0.11, "wavenumbers_cm-1": "988i 101 119 127 186 245 280 307 333 438 466 549 578 760 781 937 1003 1039 1097 1118 1175 1196 1279 1382 1407 1423 1435 1557 1848 2827 2892 2973 2999 3034 3193 3310", "structure_Å": "C1 0.00 0.00 3.26; H2 0.09 -1.09 3.20; H3 -0.48 0.29 4.21; H4 1.01 0.43 3.18; N5 -0.80 0.45 2.10; C6 -2.18 -0.07 2.13; H7 -3.18 0.72 1.34; H8 -2.71 0.32 3.02; H9 -2.15 -1.17 2.23; N10 -0.92 1.91 2.07; H11 0.01 2.31 2.25; H12 -1.57 2.23 2.81; Co(s) -0.13 0.06 0.10; Co(s) -2.65 0.02 0.07; Co(s) -1.36 2.28 0.07"}}, "notes": ["No barrier was sought between the gas and its adsorbed state."], "run_times": ["a search for a fragment's poses with the learned potential PET-MAD (76 atoms): 577 s on 16 vCPUs (Intel Xeon).", "a search for a step's saddles with the learned potential PET-MAD (76 atoms): 652 s on 16 vCPUs (AMD EPYC).", "rev-vdW-DF2 search for a saddle and its ends in our DFT code, with the learned potential PET-MAD choosing the steps, 2 runs (76 atoms): 996 to 1,101 s each on 16 vCPUs (AMD EPYC, Intel Xeon).", "rev-vdW-DF2 relaxation of a slab in our DFT code (64 atoms): 82 s on 16 vCPUs (Intel Xeon).", "rev-vdW-DF2 single point on a slab in our DFT code, with a search for lower electronic states, 3 runs (64 to 76 atoms): 138 to 468 s each on 16 vCPUs (Intel Xeon).", "r²SCAN+rVV10 single point on a slab in our DFT code, with a search for lower electronic states, 2 runs (64 to 76 atoms): 241 to 277 s each on 16 vCPUs (AMD EPYC).", "optB88-vdW single point on a slab in our DFT code, with a search for lower electronic states, 2 runs (64 to 76 atoms): 245 to 277 s each on 16 vCPUs (AMD EPYC, Intel Xeon).", "RPBE single point on a slab in our DFT code, with a search for lower electronic states, 2 runs (64 to 76 atoms): 117 to 124 s each on 16 vCPUs (AMD EPYC).", "searches for saddles and their ends with a learned potential, and not DFT (76 atoms): 20 s on one shared H100.", "rev-vdW-DF2 force constants of an adsorbate by finite differences in our DFT code, 2 runs (76 atoms): 1,337 to 2,123 s each on 16 vCPUs (Intel Xeon)."]}